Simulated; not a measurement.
{"formula": "Ba2Pd6AgGe", "space_group": "C2/m", "property": "Bader charges", "method": {"name": "r²SCAN, with Bader's analysis of the density", "program": "our DFT code", "known_error": "In our tests on over 100 crystals, our DFT code's and VASP's mean charges of an element differed by 0.01 e in the median, and by about 0.3 e at most, in perchlorates, where our DFT code's match a calculation with all the electrons."}, "notes": ["Sites are numbered by element in the order of the structure's list, and are given only where an element's atoms differ by 0.05 e or more.", "A Bader charge is not an oxidation state: in a salt it's usually smaller, and in an alloy it also counts how the atoms share the space.", "Our own script averages the atoms' charges, and gives any maximum of the density on a bond between two like atoms of a non-metal or metalloid to those atoms.", "Electrons between the atoms, as in an electride, count as an atom's unless the density has a maximum there."], "structure": {"cell": {"a": 12.175, "b": 5.574, "c": 8.663, "beta": 130.9}, "sites": [["Ba", "4i", 0.262, 0, 0.8045], ["Pd", "4i", 0.2515, 0, 0.4027], ["Pd", "8j", 0.0145, 0.2454, 0.2843], ["Ag", "2a", 0, 0, 0], ["Ge", "2d", 0, 0.5, 0.5]], "relaxed_in": "r²SCAN", "starting_structure": "a calculated one from the Alexandria database"}, "values": {"mean_charges_e": {"Ba": 1.32, "Pd": -0.45, "Ag": -0.24, "Ge": 0.31}, "charges_of_unlike_sites_e": {"Pd1": -0.37, "Pd2": -0.49}, "mean_basin_volumes_Å3": {"Ba": 26.4, "Pd": 21.7, "Ag": 22.4, "Ge": 16.7}}, "ground_state": {"method": "r²SCAN", "program": "our DFT code", "energy_above_hull_meV_per_atom": 54, "magnetic_order": "none"}, "run_times": {"this_property": ["Our DFT code, r²SCAN single point with Bader charges (10 atoms, 384 k-points): 14 s on 16 vCPUs (AMD EPYC)."]}}